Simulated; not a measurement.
{"formula": "ScIrPdGa", "space_group": "F-43m", "property": "optical response and colour of a metal", "method": {"name": "r²SCAN", "program": "dft", "known_error": "In our tests on 21 metals, its reflectance near 633 nm missed the measured one by 4 percentage points in the median, but by 19 to 28 in copper, TiN and AuAl₂, and in an earlier test by 38 in VN."}, "notes": ["The spectrum is that of independent particles, without local fields or spin–orbit coupling. The free electrons' damping isn't calculated, but taken as 0.1 eV. The transitions between bands are smeared by 0.1 eV, and their lifetimes, which would smooth peaks and dips, are left out.", "A reflectance is a flat surface's at normal incidence, and the colour is that of its mirror reflection in daylight. They and ε are means over polarisations. The film is free-standing and has that mean ε, and the sunlight is AM1.5G. The sphere is far smaller than the wavelength, and a value for a range is a mean over photon energy. The dip is the lowest clear local minimum from 390 to 750 nm, and its place is only rough.", "The lowest plasmon is taken as the first energy at which ε₁ rises through zero with an ε₂ under 2, or under 5 if that zero is sharp. The strongest peak of energy loss can lie far higher. Over 8 eV ε₁ often grazes zero, so the plasmon can be many eV wide, and another zero could have counted. Its energy hasn't been tested against measurement."], "values": {"unscreened_plasma_energy_of_free_electrons_eV": 5.54, "lowest_plasmon_eV": 13.95, "interband_onset_eV": null, "reflectance_percent": {"450 nm": 39, "550 nm": 42, "633 nm": 43, "650 nm": 45}, "permittivity_at_633_nm": {"ε1": -0.07, "ε2": 10}, "dip_in_reflectance": {"wavelength_nm": 470, "reflectance_percent": 37}, "interband_ε2": {"0.5 eV": 37, "0.75 eV": 42, "1 eV": 38, "1.25 eV": 16, "1.5 eV": 12, "2 eV": 10, "3 eV": 11, "5 eV": 14}, "plasmonic_quality_−ε1/ε2_at_633_nm": 0.01, "colour_CIELAB": {"L*": 70, "a*": 1, "b*": 3, "C*": 3}, "sunlight_absorbed_by_an_opaque_piece_percent": 42, "daylight_through_a_10_nm_film_percent": 38, "absorption_of_a_small_sphere_in_water_um2_per_um3": {"400 to 700 nm": 19, "700 to 1350 nm": 7.3}, "mean_interband_ε2_from_800_to_2500_nm": 29}, "structure": {"cell": {"a": 6.28}, "sites": [["Sc", "4a", 0, 0, 0], ["Ir", "4c", 0.25, 0.25, 0.25], ["Pd", "4d", 0.75, 0.75, 0.75], ["Ga", "4b", 0.5, 0.5, 0.5]], "relaxed_in": "r²SCAN", "starting_structure": "a calculated one from the Alexandria database"}, "ground_state": {"method": "r²SCAN", "program": "dft", "energy_above_hull_meV_per_atom": 40, "magnetic_order": "none"}, "notes_on_the_results": {"notes": ["The mean ε₁ first rises through zero at 1.96 eV, but with an ε₂ of 10 that is too damped to count as a plasmon. The lowest zero that is sharp, or has little loss, is the plasmon at 13.95 eV.", "Up to 8 eV, the mean ε₂ of the transitions between bands has local peaks of 48 at 0.8 eV, 13 at 3.8 eV and 15 at 5.1 eV. It is already over 1 at 0.3 eV, the lowest energy that is looked at, so no onset is given. A clear window, in which it stays under 1 just above the plasmon, is looked for only where the plasmon lies under 5 eV.", "Between 0.5 and 5 eV, a small sphere of it in water absorbs with its most prominent peak at 4.04 eV, where its cross-section for each volume is 36 μm² per μm³ and ε is 1.3 + 9.7i. The sphere's plasmon needs ε₁ near −3.5 and a small ε₂."]}, "run_times": {"this_property": ["r²SCAN single point with independent-particle optics (4 atoms, 1,024 k-points, 66 bands, k·p interpolation between the k-points): 23 s on 4 vCPUs (AMD EPYC)."]}}